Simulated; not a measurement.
{"formula": "LiGaPo2", "space_group": "I-42d", "property": "band gap", "method": {"name": "HSE06, without phonons or spin–orbit coupling, but for the values that name the coupling", "program": "dft", "known_error": "We have no test against measurement on compounds of Po or At, and in our tests on 56 of Tl, Pb or Bi, HSE06 without spin–orbit coupling missed the measured gap by 0.5 eV on average, and was usually too wide."}, "notes": ["The change that spin–orbit coupling makes to the gap is from HSE06 made self-consistent with it.", "The gap with the coupling is the one to compare with measurement.", "In our tests on 16 gaps under 4 eV, HSE06 with the coupling was 0.2 eV narrower than measured on average, and it can be 1 eV narrower in an ionic crystal.", "The remaining notes are on the crystal's structure and ground state.", "Nearly all the compounds of Po from which the hull is built are copies of like elements' compounds, so a missing competing phase is likelier than usual.", "The ground state's two gaps alone don't show whether spin–orbit coupling has inverted the bands."], "caution": "Some of these results are doubtful; see the notes after them.", "values": {"band_gap_eV": 1.39, "gap_type": "direct", "valence_top_at": "Γ", "conduction_bottom_at": "Γ", "least_direct_gap_eV": 1.39, "band_gap_with_spin_orbit_eV": 0.51, "least_direct_gap_with_spin_orbit_eV": 0.51}, "structure": {"cell": {"a": 6.534, "c": 12.141}, "sites": [["Li", "4a", 0, 0, 0], ["Ga", "4b", 0, 0, 0.5], ["Po", "8d", 0.2619, 0.25, 0.125]], "relaxed_in": "r²SCAN+rVV10", "starting_structure": "a calculated one, made by putting other elements into a structure from the Materials Project or the Crystallography Open Database, with its cell estimated from like compounds, by learned potentials and a fit to DFT's volumes"}, "ground_state": {"method": "r²SCAN+rVV10", "program": "dft", "energy_above_hull_meV_per_atom": 18, "band_gap_eV": 1.12, "band_gap_with_spin_orbit_eV": 0.35, "magnetic_order": "none"}, "notes_on_the_results": {"notes": ["In so narrow a gap the coupling may have inverted the bands, which this calculation doesn't check."]}, "run_times": {"this_property": ["HSE06 single point with band energies, 2 runs (8 atoms): 47 s (75 k-points, bands at 3 k-points) and 49 s (32 k-points, bands at 1 k-point) on 16 vCPUs (AMD EPYC).", "HSE06+SOC single point (8 atoms, 75 k-points): 11 min on 16 vCPUs (Intel Xeon).", "Together these used 3.3 vCPU-hours."]}}